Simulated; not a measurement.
{"formula": "Zr2Ni9Ga", "space_group": "P4/mmm", "property": "Bader charges", "method": {"name": "r²SCAN, with Bader's analysis of the density", "program": "our DFT code", "known_error": "In our tests on over 100 crystals, our DFT code's and VASP's mean charges of an element differed by 0.01 e in the median, and by about 0.3 e at most, in perchlorates, where our DFT code's match a calculation with all the electrons."}, "notes": ["Sites are numbered by element in the order of the structure's list, and are given only where an element's atoms differ by 0.05 e or more.", "A Bader charge is not an oxidation state: in a salt it's usually smaller, and in an alloy it also counts how the atoms share the space.", "Our own script averages the atoms' charges, and gives any maximum of the density on a bond between two like atoms of a non-metal or metalloid to those atoms.", "Electrons between the atoms, as in an electride, count as an atom's unless the density has a maximum there."], "caution": "The crystal's structure or ground state is in some doubt; see the notes after the results.", "values": {"mean_charges_e": {"Zr": 1.57, "Ni": -0.4, "Ga": 0.43}, "charges_of_unlike_sites_e": {"Ni1": -0.12, "Ni2": -0.51, "Ni3": -0.52, "Ni4": -0.35}, "mean_basin_volumes_Å3": {"Zr": 11.9, "Ni": 12.4, "Ga": 11.2}}, "structure": {"cell": {"a": 3.681, "c": 10.821}, "sites": [["Zr", "2g", 0, 0, 0.3255], ["Ni", "1c", 0.5, 0.5, 0], ["Ni", "2e", 0, 0.5, 0.5], ["Ni", "2h", 0.5, 0.5, 0.3267], ["Ni", "4i", 0, 0.5, 0.1537], ["Ga", "1a", 0, 0, 0]], "relaxed_in": "r²SCAN", "starting_structure": "a calculated one from the Alexandria database"}, "ground_state": {"method": "r²SCAN", "program": "our DFT code", "energy_above_hull_meV_per_atom": 15, "magnetic_order": "ferromagnetic", "kind_of_order_is_decided_in_this_method": false}, "notes_on_the_results": {"notes": ["The remaining notes are on the crystal's structure and ground state.", "The magnetic order is undecided, since the lowest states are too close to rank with confidence. DFT often gives a metal weak moments that the real one lacks, so this one's may not be real."]}, "run_times": {"this_property": ["Our DFT code, r²SCAN single point with Bader charges (12 atoms, 784 k-points, spin-polarised): 59 s on 16 vCPUs (AMD EPYC)."]}}